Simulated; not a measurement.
{"formula": "FeTe2O5Br", "space_group": "P2_1/c", "property": "relaxed structure and ground state", "method": {"name": "revPBE", "program": "dft", "in_general": "The crystal is relaxed with density functional theory in a plane-wave PAW code, using revPBE, a GGA functional, with spin. DFT starts from a learned potential's guess (PET-MAD or PET-OMat) where that lies near the starting structure, and from the starting structure too where the guess goes far. A few collinear magnetic orders are tried wherever a moment survives, and the relaxation keeps the starting symmetry unless such an order lowers it. All this is at 0 K, for perfectly ordered crystals, without zero-point energy, spin–orbit coupling, a Hubbard U or long-range dispersion forces."}, "caution": "Some of these results are doubtful; see the notes after them.", "structure": {"cell": {"a": 17.388, "b": 6.756, "c": 15.138, "beta": 102.95}, "sites": [["Fe", "4e", 0.0454, 0.205, 0.1382], ["Fe", "4e", 0.0932, 0.0064, 0.4628], ["Te", "4e", 0.0815, 0.6898, 0.2007], ["Te", "4e", 0.149, 0.5161, 0.497], ["Te", "4e", 0.2144, 0.219, 0.3297], ["Te", "4e", 0.2759, 0.0724, 0.6093], ["Br", "4e", 0.2869, 0.5942, 0.7561], ["Br", "4e", 0.3789, 0.6275, 0.0498], ["O", "4e", 0.0052, 0.2291, 0.2459], ["O", "4e", 0.0262, 0.5133, 0.1032], ["O", "4e", 0.0666, 0.7126, 0.4454], ["O", "4e", 0.0699, 0.5731, 0.63], ["O", "4e", 0.0878, 0.2175, 0.0118], ["O", "4e", 0.1451, 0.0325, 0.3656], ["O", "4e", 0.1575, 0.2154, 0.7096], ["O", "4e", 0.157, 0.0415, 0.8741], ["O", "4e", 0.1843, 0.5815, 0.0614], ["O", "4e", 0.2613, 0.2735, 0.5232]], "relaxed_in": "revPBE", "starting_structure": "a measured one from the Crystallography Open Database", "before_relaxation": {"space_group": "P2_1/c", "cell": {"a": 13.396, "b": 6.597, "c": 14.29, "beta": 108.12}, "sites": [["Fe", "4e", 0.0621, 0.2052, 0.1437], ["Fe", "4e", 0.1178, 0.0015, 0.4757], ["Te", "4e", 0.1083, 0.6904, 0.2137], ["Te", "4e", 0.197, 0.5167, 0.5191], ["Te", "4e", 0.2802, 0.2119, 0.3582], ["Te", "4e", 0.3624, 0.0342, 0.6384], ["Br", "4e", 0.3824, 0.6451, 0.7782], ["Br", "4e", 0.4348, 0.7174, 0.0434], ["O", "4e", 0.0119, 0.2437, 0.2538], ["O", "4e", 0.037, 0.5127, 0.1031], ["O", "4e", 0.089, 0.7015, 0.4479], ["O", "4e", 0.0973, 0.5774, 0.6362], ["O", "4e", 0.111, 0.2134, 0.0186], ["O", "4e", 0.1872, 0.0172, 0.3778], ["O", "4e", 0.2097, 0.2294, 0.7245], ["O", "4e", 0.2108, 0.0527, 0.8921], ["O", "4e", 0.2281, 0.5882, 0.0908], ["O", "4e", 0.3348, 0.2381, 0.545]]}}, "values": {"volume_Å3_per_atom": 24.07, "density_g_per_cm3": 3.61, "formation_energy_eV_per_atom": -0.857, "band_gap_eV": 1.12, "least_direct_gap_eV": 1.12, "magnetic_order": "antiferromagnetic", "net_spin_moment_μB_per_formula_unit": 0.0, "largest_atomic_spin_moment_μB": 3.67}, "measured": ["The calculation began from the structure of COD 4101394 (Becker et al., Journal of the American Chemical Society, 2006, doi:10.1021/ja064738d)."], "notes_on_the_results": {"notes": ["Relaxed FeTe₂O₅Br: space group P2_1/c, 72 atoms in the primitive cell, 24.07 Å³ per atom, 3.61 g/cm³", "Neighbours: Fe1 has 6 O at 1.92 to 2.20 Å [FeO₆ octahedron, uneven bonds, angles 76 to 105°]. Fe2 has 6 O (5 at 1.90 to 2.09 and 1 at 2.65 Å) [FeO₆ octahedron, uneven bonds, angles 72 to 106°]. Te1 has 3 O (1 at 1.88, 1 at 1.91 and 1 at 1.97 Å) [TeO₃ trigonal pyramid]. Te2 has 3 O (1 at 1.93, 1 at 1.94 and 1 at 1.98 Å) [TeO₃ trigonal pyramid]. Te3 has 3 O (1 at 1.90, 1 at 1.92 and 1 at 2.09 Å) and 1 Br at 2.82 Å. Te4 has 2 O at 1.86 and 1.90 Å (99° apart) and 1 Br at 2.56 Å [TeO₂Br trigonal pyramid]. Br1 and Br2 have 1 Te at 2.56 to 2.82 Å. O1, O4, O6, O7 and O9 have 1 Te at 1.88 to 1.92 Å and 1 Fe at 1.90 to 2.08 Å (Te–O–Fe 125 to 146°). O2 has 1 Te at 1.97 Å and 3 Fe (1 at 2.09, 1 at 2.16 and 1 at 2.65 Å). O3 and O5 have 1 Te at 1.94 to 1.98 Å and 2 Fe at 2.02 to 2.20 Å. O8 has 2 Te at 1.93 and 2.09 Å (127° apart). O10 has 1 Te at 1.86 Å. The shortest Fe–Fe distance is 3.26 Å.", "The strongest bonds, judged by their lengths, form layers, and the shortest contact between those is Br–Br at 5.08 Å.", "DFT ends in this structure from a learned potential's guess, which lay near the starting structure.", "Formation energy: −0.857 eV per atom, from ferromagnetic bcc Fe (space group Im-3m), trigonal Te (space group P3_121), solid Br₂ (space group Cmce) and O₂ molecules.", "Magnetism: antiferromagnetic, with no net moment. Spins are opposed in all of the Fe1–Fe2 pairs at 3.26 Å and in all at 3.54 Å. The moments within atomic spheres, whose radii are about 0.4 of each atom's shortest bond and so grow with it, are Fe1 ±3.67, Fe2 ±3.63, O1 ±0.15, O2 ±0.03, O4 ±0.13, O5 ±0.05, O6 ±0.19, O7 ±0.08, O9 ±0.10 μB.", "This is the lowest state found from 61 collinear starts. On the structure relaxed from parallel spins, rougher runs with fewer k-points give the states these energies in meV per Fe, by the share of pairs that are opposed: this order (all of Fe1–Fe2 at 3.24 Å, half at 4.97 Å and none of Fe2–Fe2 at 13.85 Å), −52; all of Fe1–Fe2 at 3.24 Å, all at 4.97 Å and all of Fe2–Fe2 at 13.85 Å, −48; all of Fe1–Fe2 at 3.24 Å, all at 4.97 Å and none of Fe2–Fe2 at 13.85 Å, −48; parallel, 0. With each relaxed and with the full k-points, this state lies 55 meV per Fe below parallel spins. The list leaves out further states, from −47 up.", "This order shifts atoms by up to 0.01 Å, which is averaged out in the structure above.", "Band gap (revPBE): 1.12 eV, direct. That is in the zone of the magnetic cell, which is twice as large as the crystal's primitive cell and folds its bands."], "on_the_method": {"caveats": ["Its layers, chains or molecules are all but unbound in this functional, so its volume probably depends on where the relaxation stopped."]}}, "run_times": {"this_calculation": ["The learned potential PET-OMat, first guess at the structure, which DFT may not use (72 atoms): 17 s on 4 vCPUs (AMD EPYC).", "revPBE single point, 64 runs: from 17 s (72 atoms, 8 k-points, light settings) to 2.5 min (72 atoms, 32 k-points, spin-polarised) on 16 vCPUs, summing to 50 min.", "revPBE relaxation, 9 runs (spin-polarised): from 54 s (72 atoms, 12 k-points, 2 steps) to 14 min (72 atoms, 24 k-points, 24 steps) on 16 vCPUs, summing to 57 min.", "revPBE single point with band energies, 2 runs (144 atoms, 16 k-points, spin-polarised): 12 min (bands at 8 k-points) and 20 min (bands at 32 k-points) on 16 vCPUs.", "Together these used 37 vCPU-hours."]}}